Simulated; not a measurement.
{"formula": "ErFeO3", "space_group": "Pnma", "property": "relaxed structure and ground state", "method": {"name": "r²SCAN0", "program": "our DFT code", "in_general": "The crystal is relaxed with density functional theory in our DFT code, a plane-wave PAW code, using r²SCAN0, a hybrid of r²SCAN with a quarter of exact exchange, with spin. DFT starts from a learned potential's guess (PET-MAD or PET-OMat) where that lies near the starting structure, and from the starting structure too where the guess goes far. A few collinear magnetic orders are tried wherever a moment survives, and the relaxation keeps the starting symmetry unless such an order lowers it. All this is at 0 K, for perfectly ordered crystals, without zero-point energy, spin–orbit coupling, a Hubbard U or long-range dispersion forces. Here r²SCAN relaxes each crystal first and searches its magnetic orders. r²SCAN0 then relaxes it again on a coarser k-mesh, and its energy is corrected to the usual mesh by the change that r²SCAN shows between the two. In HSE06, where we tested it, that leaves an error of about 2 meV per atom in an insulator, and up to 20 in a metal. Where both functionals give a crystal no moments and a gap of over 0.15 eV, and r²SCAN shows that the coarser mesh displaces its structure, that is corrected in the same way.", "caveats": ["Holding 4f in the core can leave false steps in formation energy against La and Lu, which keep it in the valence. We haven't measured them in r²SCAN0. A frozen 4f shell overstates the lanthanides' contraction. In our r²SCAN tests against measured cells, insulators' volumes were typically 2% too large with Pr or Nd and 1 to 2% too small with Dy to Tm, against 0.5% too large with Y, La or Lu.", "Our PAW files hold the 4f electrons of Er in the core, as those of a trivalent ion, so its 4f moments and levels are left out unless a method treats that shell by name."]}, "notes": ["Er is calculated as trivalent, with its 4f electrons held in the core, so their moment and levels are left out. Its PAW file is pslibrary's, regenerated by Quantum ESPRESSO 7.5's atomic code with an added f projector that was set by agreement with VASP.", "Holding 4f in the core can leave false steps in formation energy against La and Lu, which keep it in the valence. We haven't measured them in r²SCAN0. A frozen 4f shell overstates the lanthanides' contraction. In our r²SCAN tests against measured cells, insulators' volumes were typically 2% too large with Pr or Nd and 1 to 2% too small with Dy to Tm, against 0.5% too large with Y, La or Lu."], "structure": {"cell": {"a": 5.536, "b": 7.54, "c": 5.206}, "sites": [["Er", "4c", 0.0705, 0.25, 0.4797], ["Fe", "4a", 0, 0, 0], ["O", "4c", 0.4566, 0.25, 0.617], ["O", "8d", 0.1945, 0.56, 0.6915]], "relaxed_in": "r²SCAN0", "starting_structure": "a measured one from the Crystallography Open Database", "before_relaxation": {"space_group": "Pnma", "cell": {"a": 5.582, "b": 7.591, "c": 5.263}, "sites": [["Er", "4c", 0.0691, 0.25, 0.4815], ["Fe", "4a", 0, 0, 0], ["O", "4c", 0.4594, 0.25, 0.6137], ["O", "8d", 0.1941, 0.5573, 0.691]]}}, "values": {"volume_Å3_per_atom": 10.87, "density_g_per_cm3": 8.29, "band_gap_eV": 5.16, "least_direct_gap_eV": 5.16, "magnetic_order_without_4f_moments": "antiferromagnetic", "net_spin_moment_without_4f_moments_μB_per_formula_unit": 0.0, "largest_atomic_spin_moment_without_4f_moments_μB": 4.05}, "measured": ["Measured at an unlisted temperature: a = 5.582 Å, b = 7.591 Å and c = 5.263 Å (Marezio et al., Acta Crystallographica B 26, 2008, 1970; COD 2107087). The relaxed volume is 2.6% smaller. In the measured cell, the relaxed fractional coordinates put every atom within 0.03 Å of its measured place."], "notes_on_the_results": {"notes": ["Relaxed ErFeO₃: space group Pnma, 20 atoms in the primitive cell, 10.87 Å³ per atom, 8.29 g/cm³", "Neighbours: Er has 8 O at 2.19 to 2.67 Å [1 more O at 3.17 Å]. Fe has 6 O (2 at 1.99, 2 at 2.00 and 2 at 2.01 Å) [FeO₆ octahedron]. O1 has 2 Fe at 2.00 Å and 2 Er at 2.19 and 2.25 Å. O2 has 2 Fe at 1.99 and 2.01 Å (144° apart) and 3 Er (1 at 2.24, 1 at 2.45 and 1 at 2.67 Å). The shortest Er–Fe distance is 3.04 Å, Er–Er 3.66 Å and Fe–Fe 3.77 Å.", "Formation energy: −3.091 eV per atom, from hcp Er (space group P6_3/mmc), ferromagnetic bcc Fe (space group Im-3m) and O₂ molecules.", "Magnetism: antiferromagnetic, with no net moment. Spins are opposed in all of the Fe–Fe pairs at 3.77 Å and in all at 3.80 Å. The spins form alternating (110) layers, 2.2 Å apart. The pairs that O bridges at over 140° are Fe–O–Fe at 3.77 Å (142°) and 3.80 Å (144°), all opposed. The moments within atomic spheres, whose radii are about 0.4 of each atom's shortest bond and so grow with it, are Fe ±4.05 μB. Er's 4f moment is left out, since its 4f electrons are held in the core. r²SCAN searched the magnetic orders from 18 collinear starts, and its best with opposed spins was then relaxed in r²SCAN0, as were parallel spins. In r²SCAN0 it lies 157 meV per Fe below them. In r²SCAN itself, the best order with opposed spins lies 279 meV per Fe below parallel spins.", "r²SCAN had relaxed the crystal to 10.98 Å³ per atom.", "Band gap (r²SCAN0): 5.16 eV, direct, at the zone-boundary point k = (0, 0.5, 0.5). On this structure r²SCAN's gap is 1.64 eV, and direct. Here k is in the reciprocal axes of the conventional cell."]}, "run_times": {"this_calculation": ["The learned potential PET-OMat, first guess at the structure, which DFT may not use (20 atoms): 5 s on 4 vCPUs (AMD EPYC).", "Our DFT code, r²SCAN single point, 7 runs (20 atoms): from 14 s (72 k-points, light settings) to 44 s (64 k-points, spin-polarised, light settings) on 4 vCPUs, summing to 3.8 min.", "Our DFT code, r²SCAN single point, 22 runs (spin-polarised): from 6 s (20 atoms, 72 k-points, light settings) to 52 s (40 atoms, 36 k-points, light settings) on 16 vCPUs, summing to 8.2 min.", "Our DFT code, r²SCAN relaxation, 2 runs (20 atoms, spin-polarised): 36 s (54 k-points, 8 steps) and 43 s (90 k-points, 7 steps) on 16 vCPUs (AMD EPYC).", "Our DFT code, r²SCAN0 single point, 4 runs (20 atoms, 24 k-points, spin-polarised): 75 s to 3.8 min each on 16 vCPUs, summing to 9.6 min.", "Our DFT code, PBEsol+U single point, 2 runs (20 atoms, 18 k-points, spin-polarised): 13 to 15 s each on 4 vCPUs (Intel Xeon).", "Our DFT code, r²SCAN0 relaxation, 2 runs (20 atoms, 24 k-points, spin-polarised): 5.7 min (6 steps) and 6.8 min (5 steps) on 16 vCPUs (AMD EPYC).", "Our DFT code, r²SCAN single point with band energies, 2 runs (20 atoms, 200 k-points, spin-polarised): 42 s (bands at 5 k-points) and 46 s (bands at 101 k-points) on 16 vCPUs (Intel Xeon).", "Our DFT code, r²SCAN0 single point with band energies (20 atoms, 32 k-points, bands at 1 k-point, spin-polarised): 1.8 min on 16 vCPUs (AMD EPYC).", "Together these used 9.6 vCPU-hours."]}}